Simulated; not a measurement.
{"formula": "Ba2Al2S5", "space_group": "C2/c", "property": "surface energy and band edges", "of": {"face": "(1 1 0)", "termination": "BaAl, with 2 S at 0.13 Å beneath it as cut"}, "method": {"name": "r²SCAN+rVV10 on a slab, with HSE06 for the band edges that are marked so", "program": "dft", "known_error": "In our tests on ten faces, ionisation energies were on average 0.4 eV off in HSE06 and 0.8 in r²SCAN, and up to 1.1 and 1.7 too low (MgO), and seven faces' affinities 0.3 and 0.4 eV off on average, and up to 0.9 and 1.2; the surface energy is untested."}, "notes": ["The band edges are the crystal's own, and leave out the face's states in the gap.", "The cut breaks 13.5 Ba–S (3.17 to 3.66 Å) and 2.2 Al–S (2.21 Å) bonds per nm², for the two new faces together.", "The slab is bare and stoichiometric. A learned potential (PET-OMat) chose its cut and starting positions, from which r²SCAN+rVV10 relaxed it, with its middle held. A reconstruction may have been missed.", "The remaining notes are on the crystal's structure and ground state.", "The gap in r²SCAN+rVV10 is typically 20 to 30% too narrow, by our tests."], "structure": {"cell": {"a": 15.099, "b": 14.774, "c": 8.605, "beta": 106.38}, "sites": [["Ba", "8f", 0.1429, 0.0748, 0.1146], ["Ba", "8f", 0.1512, 0.3659, 0.3857], ["Al", "8f", 0.0725, 0.1988, 0.6222], ["Al", "8f", 0.1069, 0.3775, 0.9125], ["S", "4e", 0, 0.5307, 0.25], ["S", "4e", 0, 0.8989, 0.25], ["S", "8f", 0.0408, 0.2803, 0.0496], ["S", "8f", 0.1315, 0.1233, 0.4579], ["S", "8f", 0.1811, 0.2916, 0.768], ["S", "8f", 0.2135, 0.4559, 0.0902]], "relaxed_in": "r²SCAN+rVV10", "starting_structure": "a guess, made by putting other elements into another crystal's structure, and relaxing or resizing it with learned potentials", "slab": {"atoms": 72, "thickness_A": 20.7, "surface_cell": {"a": 8.6, "b": 10.56, "gamma": 78.4}}}, "values": {"surface_energy_J_per_m2": 0.76, "ionisation_energy_eV": 4.74, "electron_affinity_eV": 1.11, "ionisation_energy_hse06_eV": 5.13, "electron_affinity_hse06_eV": 0.88, "gap_at_face_eV": 2.86, "filled_surface_states_above_valence_top_eV": 0.18, "empty_surface_states_below_conduction_bottom_eV": 0.59, "tensile_surface_stress_averaged_over_directions_N_per_m": 0.2, "outer_atoms_move_out_from_slab_middle_A": {"Ba": -0.22, "Al": -0.47}}, "ground_state": {"method": "r²SCAN+rVV10", "program": "dft", "energy_above_hull_meV_per_atom": 0, "magnetic_order": "none"}, "notes_on_the_results": {"notes": ["Another cut of this face gives 0.65 J/m²."]}, "run_times": {"this_property": ["The learned potential PET-OMat, first guess at the structure, which DFT may not use (36 atoms): 12 s on 4 vCPUs (AMD EPYC).", "The learned potential PET-OMat, screening and relaxations of candidate slabs, 3 runs (at most 128 atoms): from 1.9 min (1 face) to 6.4 min (12 faces) on 16 vCPUs, summing to 10 min.", "r²SCAN+rVV10 relaxation in a fixed cell, 8 runs (4 k-points, cell with vacuum): from 38 s (36 atoms, 6 steps) to 99 s (108 atoms, 7 steps) on 16 vCPUs (Intel Xeon), summing to 8.4 min.", "r²SCAN+rVV10 single point, 15 runs: from 8 s (72 atoms, 2 k-points, cell with vacuum) to 93 s (108 atoms, 6 k-points, cell with vacuum) on 16 vCPUs, summing to 5.6 min.", "r²SCAN+rVV10 single point with band energies, 6 runs: from 5 s (36 atoms, 12 k-points, bands at 1 k-point) to 4.7 min (108 atoms, 6 k-points, bands at 14 k-points, cell with vacuum) on 16 vCPUs, summing to 11 min.", "HSE06 single point with band energies (36 atoms, 9 k-points, bands at 3 k-points): 38 s on 32 vCPUs (Intel Xeon).", "HSE06 single point, 4 runs (cell with vacuum): from 79 s (36 atoms, 4 k-points) to 2.0 min (72 atoms, 2 k-points) on 16 vCPUs (Intel Xeon), summing to 7.0 min.", "Together these used 12 vCPU-hours.", "These runs were for 4 cuts of its faces together."]}}